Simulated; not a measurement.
{"formula": "TlCuPaSe3", "space_group": "Cmcm", "property": "magnetic ordering temperature, exchange couplings and magnons", "method": {"name": "r²SCAN linear response, with a classical Monte Carlo", "program": "The DFT code and UppASD 6.0.2", "known_error": "Our tests had too few crystals with such spins to give its error."}, "notes": ["The spins are turned slightly, with all the electrons free to relax, and the energy is mapped on E = −Σ J e·e over pairs of unit vectors, so a positive J favours parallel spins.", "The response is on a k-mesh of 48 points, with 252 empty bands and a smearing of 0.05 eV.", "The Curie–Weiss temperature is much rougher than an ordering temperature, and can have the wrong sign where couplings compete.", "With the same couplings, quantum spins S would have mean-field and Curie–Weiss temperatures (S + 1)/S times as large as these classical ones.", "The remaining notes are on the crystal's structure and ground state.", "Few compounds of Pa have been made, so a missing competing phase is likelier than usual.", "A partly filled 5f shell has several states in r²SCAN, and a calculation can end in one that is up to 0.1 eV per atom above the lowest, with another gap and another ranking of the magnetic orders.", "r²SCAN puts the filled 5f levels of protactinium too high and the empty ones too low, so the real gap may be much wider than r²SCAN's.", "With spin–orbit coupling a gap in r²SCAN+rVV10 is usually too narrow, so it needn't be nearer the real one than the gap without.", "r²SCAN+rVV10 can choose the wrong magnetic order, or give one to a crystal that really has none."], "caution": "Some of these results are doubtful; see the notes after them.", "structure": {"cell": {"a": 4.121, "b": 14.244, "c": 10.742}, "sites": [["Tl", "4c", 0, 0.2518, 0.25], ["Cu", "4c", 0, 0.535, 0.25], ["Pa", "4a", 0, 0, 0], ["Se", "4c", 0, 0.9342, 0.25], ["Se", "8f", 0, 0.3682, 0.5629]], "relaxed_in": "r²SCAN+rVV10", "starting_structure": "a calculated one from the Open Quantum Materials Database"}, "values": {"neel_temperature_K": null}, "ground_state": {"method": "r²SCAN+rVV10", "program": "dft", "energy_above_hull_meV_per_atom": 0, "magnetic_order": "antiferromagnetic"}, "notes_on_the_results": {"notes": ["Because of the f moments of Pa, none of the figures below is given as a value.", "In this calculation it is an insulator. Its spins are Pa 1.02 μB, with what they induce around them. Spin–orbit coupling is left out, and the functional describes the f moments of Pa badly, so what follows may be far from the truth.", "The chief couplings in meV, each with the first atom's number of such neighbours and how their spins lie: Pa–Pa −1.09 (2 at 4.12 Å, opposed), −0.93 (2 at 5.37 Å, opposed), +0.18 (4 at 6.77 Å, parallel), +0.06 (4 at 7.41 Å, half opposed), −0.14 (2 at 8.24 Å, parallel), −0.05 (4 at 9.84 Å, opposed).", "All of one atom's couplings add up to: Pa +4.62 meV. In such a sum each counts as positive where it favours this order. The model fades them out between 7 and 14 Å, and each sum is of the faded ones, though the chief couplings are given whole. In the model, parallel spins lie 4.1 meV per spin above this order, with the structure held.", "This order isn't quite stable in the model, but cooling it in UppASD finds nothing that is lower by a thousandth of its energy.", "In a classical Monte Carlo (UppASD) it orders at 6.7 K, against 18 K in mean field. In one direction its order has next to no stiffness, since its layers or chains are hardly coupled or since couplings cancel, and a lone layer or chain of such spins never quite orders. So the Monte Carlo's figure is only an estimate: the temperature at which the order spreads across the finite sample that was simulated, or across one of its layers. Whether and where the real crystal orders would depend on its anisotropy and on quantum fluctuations, which are left out. The Curie–Weiss temperature is −14 K for these classical spins.", "Magnons, by UppASD's linear spin-wave theory without anisotropy: their band is 11 meV wide, and long waves travel at 5.1 km/s in the fastest direction and 0.35 in the slowest.", "In our tests this response put near neighbours' couplings up to about 4 meV too far in favour of the order that it started from. With couplings as weak as these, that can decide whether the order is stable, and raise its temperature and its magnons' energies and speeds.", "The remaining notes are on the crystal's structure and ground state.", "The ground state's moments on protactinium are the spins alone, without the orbital moments that spin–orbit coupling brings. The real moments on protactinium, and their order, may be quite different, or they may vanish.", "Against the structure on which the magnetic orders were first compared, the lowest one's relaxation strains the crystal by up to 3.0%.", "The ground state's band edges weren't searched for again with spin–orbit coupling, so its gap with that may be too wide."]}, "run_times": {"this_property": ["r²SCAN single point (24 atoms, 24 k-points, spin-polarised, light settings): 12 s on 16 vCPUs (AMD EPYC).", "r²SCAN single point with exchange couplings (24 atoms, 48 k-points, spin-polarised): 16 min on 32 vCPUs (Intel Xeon).", "UppASD, classical Heisenberg Monte Carlo temperature scan with the model's ground state and spin waves (4 spins and 148 couplings per cell, supercells of some thousands of spins): 35 s on 16 vCPUs (AMD EPYC).", "Together these used 9.0 vCPU-hours."]}}